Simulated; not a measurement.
{"formula": "BaSrCa2Ag4", "space_group": "R-3m", "property": "plasma frequency and Fermi velocity", "method": {"name": "r²SCAN", "program": "The DFT code and BoltzTraP2 26.3.1", "known_error": "In our tests on 28 metals, its plasma frequencies missed the measured ones by 13% in the median and were mostly too high, most of all in the magnets Fe and FeSn, at 1.7 and 2.6 times the measured."}, "notes": ["BoltzTraP2 interpolated the bands from 663 irreducible k-points. The sums over the Fermi surface are at 300 K, without spin–orbit coupling. The plasma frequency is Drude's, unscreened. All electrons are taken to have one mean free path λ, which isn't calculated. Correlations that make electrons heavier are left out."], "values": {"plasma_frequency_eV": 4.09, "rms_fermi_velocity_1e5_m_per_s": 4.84, "resistivity_times_mean_free_path_1e-16_ohm_m2": 15.4, "lowest_plasma_frequency_eV": 3.97, "highest_plasma_frequency_eV": 4.14, "resistivity_times_mean_free_path_along_best_axis_1e-16_ohm_m2": 14.9, "resistivity_times_mean_free_path_along_worst_axis_1e-16_ohm_m2": 16.5}, "structure": {"cell": {"a": 5.449, "c": 26.725}, "sites": [["Ba", "3a", 0, 0, 0], ["Sr", "3b", 0, 0, 0.5], ["Ca", "6c", 0, 0, 0.2482], ["Ag", "6c", 0, 0, 0.1275], ["Ag", "6c", 0, 0, 0.3786]], "relaxed_in": "r²SCAN", "starting_structure": "a calculated one from the Alexandria database"}, "ground_state": {"method": "r²SCAN", "program": "dft", "energy_above_hull_meV_per_atom": 73, "magnetic_order": "none"}, "notes_on_the_results": {"notes": ["The plasma frequency is 4.14 eV in the ab plane and 3.97 along c, with a root mean square of 4.09. On their own k-mesh, these sums have 0.78 states per eV and atom at the Fermi level.", "The resistivity times λ is 14.9 × 10⁻¹⁶ Ω m² in the ab plane and 16.5 along c, with a harmonic mean of 15.4."]}, "run_times": {"this_property": ["r²SCAN single point with band energies, 2 runs (8 atoms, 196 k-points): 28 s (bands at 48 k-points) and 42 s (bands at 98 k-points) on 4 vCPUs (Intel Xeon).", "r²SCAN single point with band energies, 5 runs (8 atoms, 196 k-points): from 20 s (bands at 290 k-points) to 38 s (bands at 663 k-points) on 16 vCPUs (Intel Xeon), summing to 2.5 min.", "BoltzTraP2, band interpolation and Boltzmann transport, 4 runs (8 atoms, 6 bands): from 4 s (48 irreducible k-points) to 6 s (663 irreducible k-points) on 4 vCPUs (Intel Xeon), summing to 20 s.", "Together these used 46 vCPU-minutes."]}}